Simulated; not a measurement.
{"formula": "NH4Be2(BO3)F2", "space_group": "R3", "property": "relaxed structure and formation energy", "method": {"name": "r²SCAN+rVV10", "program": "dft", "known_error": "On layered crystals in our tests, it missed measured formation enthalpies by 0.08 eV per atom and volumes by 1.9% on average. Its competing phases and elements may have used any of our builds. Put on one zero, their energies agreed within 0.13 meV per atom in nine of ten, but about one magnetic run in fifty ended in another state."}, "notes": ["The hull is built from a list of measured and predicted phases of these elements, in the same method. Most of those were relaxed by a learned potential and then loosely by DFT, which in a few left the potential's cell as it was.", "The formation energy leaves out zero-point energy, which matters with so much hydrogen, and in our tests those of compounds rich in N–H bonds lay 0.06 to 0.19 eV per atom below their measured enthalpies.", "A label such as H1 counts that element's sites, in the structure's order.", "Our list of phases has no other structure of this formula, so none was compared.", "The gap in r²SCAN+rVV10 is typically 20 to 30% too narrow, by our tests."], "values": {"formation_energy_eV_per_atom": -2.089, "energy_above_hull_meV_per_atom": 0, "cohesive_energy_eV_per_atom": 5.05, "band_gap_eV": 6.66, "gap_is_direct": false, "least_direct_gap_eV": 6.68, "density_g_per_cm3": 2.06, "volume_Å3_per_atom": 8.25, "magnetic_order": "none", "dimensions_of_bonding": 2, "is_polar": true, "nearest_neighbours_Å": {"N–H": 1.01, "B–O": 1.37, "Be–F": 1.5}, "neighbours": {"N": "4 H (1 at 1.01 and 3 at 1.03 Å)", "H1": "1 N at 1.01 Å, facing 3 O at 2.60 Å (N–H···O 144°)", "H2": "1 N at 1.03 Å, facing 1 F at 1.76 Å (N–H···F 173°)", "Be1 and Be2": "1 F at 1.50 to 1.55 Å and 3 O at 1.62 to 1.65 Å [BeFO₃ tetrahedron]", "B": "3 O at 1.37 Å", "O": "1 B at 1.37 Å and 2 Be at 1.62 and 1.65 Å", "F1 and F2": "1 Be at 1.50 to 1.55 Å"}, "shortest_distances_of_other_pairs_Å": {"Be–Be": 2.8}, "lowest_mixture_of_other_formulas": [{"formula": "(NH4)2BeF4", "space_group": "Pna2_1", "share_of_atoms": 0.355, "formation_energy_eV_per_atom": -1.504}, {"formula": "Be2(BO3)F", "space_group": "R-3c", "share_of_atoms": 0.248, "formation_energy_eV_per_atom": -3.028, "structure_is_from": "the Materials Project"}, {"formula": "Be2(BO3)(OH)", "space_group": "Pbca", "share_of_atoms": 0.189, "formation_energy_eV_per_atom": -2.566, "structure_is_from": "the Materials Project"}, {"formula": "Be(NH3)2F2", "space_group": "P2_1/c", "share_of_atoms": 0.13, "formation_energy_eV_per_atom": -1.281, "structure_is_from": "the Materials Project"}, {"formula": "NH4B3O5", "space_group": "C2/c", "share_of_atoms": 0.077, "formation_energy_eV_per_atom": -1.793, "structure_is_from": "the Materials Project"}], "energy_above_that_mixture_meV_per_atom": -12}, "measured": ["Measured on NH4Be2BO3F2 (R32): optical gap 8.12 eV (UV absorption edge)."], "structure": {"cell": {"a": 4.439, "c": 18.847}, "sites": [["N", "3a", 0, 0, 0], ["H", "3a", 0, 0, 0.0538], ["H", "9b", 0.08, 0.5424, 0.6493], ["Be", "3a", 0, 0, 0.1939], ["Be", "3a", 0, 0, 0.8011], ["B", "3a", 0, 0, 0.4986], ["O", "9b", 0.025, 0.6679, 0.1653], ["F", "3a", 0, 0, 0.2762], ["F", "3a", 0, 0, 0.7213]], "relaxed_in": "r²SCAN+rVV10", "before_relaxation": {"source": "a calculated one from the Open Quantum Materials Database", "space_group": "R3", "cell": {"a": 4.385, "c": 18.233}, "sites": [["N", "3a", 0, 0, 0], ["H", "3a", 0, 0, 0.056], ["H", "9b", 0.0742, 0.5387, 0.6491], ["Be", "3a", 0, 0, 0.196], ["Be", "3a", 0, 0, 0.7997], ["B", "3a", 0, 0, 0.4996], ["O", "9b", 0.0216, 0.667, 0.1664], ["F", "3a", 0, 0, 0.2811], ["F", "3a", 0, 0, 0.7176]]}}, "notes_on_the_results": {"notes": ["DFT reaches this structure both by itself and after a learned potential has taken the relaxation's first steps. No distortion of lower symmetry was looked for, except any that an order of spins or orbitals brings, so the crystal may be unstable against one.", "Through its 3 O and 1 F, each Be shares corners with 3 Be (Be–O–Be 118°) and 3 B. Through its 3 O, B shares corners with 6 Be. That count leaves out N.", "The strongest bonds, judged by their lengths, form layers and separate NH₄ groups, and the shortest contact between those is H–F at 1.76 Å. Between atoms other than H it is N–F at 2.76 Å.", "The formation energy is relative to N₂ molecules, H₂ molecules, hcp Be, α-rhombohedral B, O₂ molecules and F₂ molecules.", "No moments survive from a start with parallel spins.", "The band gap is indirect, from a point near k = (0, 0, 0.9) to Γ. The least direct gap lies at Γ. Here k is in the reciprocal axes of the conventional cell."]}, "run_times": {"relaxation_and_ground_state": ["The learned potential PET-MAD, first guess at the structure, which DFT may not use (13 atoms): 29 s on 4 vCPUs (AMD EPYC).", "r²SCAN+rVV10 single point, 2 runs (13 atoms, 81 k-points, spin-polarised): 9 s each on 4 vCPUs (AMD EPYC).", "r²SCAN+rVV10 relaxation, 3 runs (13 atoms, 81 k-points): from 9 s (6 steps) to 12 s (8 steps) on 4 vCPUs (AMD EPYC), summing to 31 s.", "r²SCAN+rVV10 relaxation (13 atoms, 392 k-points, 2 steps): 7 s on 16 vCPUs (AMD EPYC).", "r²SCAN+rVV10 single point with band energies (13 atoms, 81 k-points, bands at 98 k-points): 6 s on 16 vCPUs (AMD EPYC).", "r²SCAN+rVV10 single point with band energies (13 atoms, 81 k-points, bands at 10 k-points): 5 s on 4 vCPUs (AMD EPYC).", "Together these used 9.0 vCPU-minutes."]}}